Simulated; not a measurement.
{"formula": "CrB", "space_group": "Cmcm", "property": "phonon-limited electrical resistivity", "method": {"name": "An attempt at harmonic phonons and their coupling to each spin's electrons by linear response in PBEsol, without spin–orbit coupling", "program": "dft", "known_error": "It leaves out magnons and disorder of the spins, and in our tests it gave 0.24 to 0.79 times the measured resistivities of seven magnets that are ordered at 300 K, and Fe's current a polarisation of 21%, against 77% measured in a film (arXiv:2412.20531)."}, "notes": ["It's in PBEsol since the DFT code's linear response in r²SCAN doesn't take magnets.", "The remaining notes are on the crystal's structure and ground state.", "A real form can lie above another if it is made at high pressure or temperature. DFT can also misrank two forms, as r²SCAN puts rutile above anatase, and hcp Co above bcc.", "r²SCAN puts the magnetic metals Cr, Fe and Co too low in energy beside many of their compounds, so one that has been made can seem unstable, most of all where that element is among its competing phases."], "caution": "The crystal's structure or ground state is in some doubt; see the notes after the results.", "values": {"resistivity_300K_microohm_cm": null}, "structure": {"cell": {"a": 2.905, "b": 7.815, "c": 2.912}, "sites": [["Cr", "4c", 0, 0.1453, 0.25], ["B", "4c", 0, 0.4351, 0.25]], "relaxed_in": "r²SCAN", "starting_structure": "a measured one from the Crystallography Open Database"}, "ground_state": {"method": "r²SCAN", "program": "dft", "energy_above_hull_meV_per_atom": 7, "magnetic_order": "antiferromagnetic"}, "notes_on_the_results": {"notes": ["No value is given. PBEsol loses its moments, so the response would be of another state than the ground state's. Either state may be the real one.", "The remaining notes are on the crystal's structure and ground state.", "The crystal lies 7 meV per atom above another structure of this formula, one from the Materials Project in space group I4_1/amd.", "DFT often gives a metal weak moments that the real one lacks, so this one's may not be real."]}, "run_times": {"this_property": ["PBEsol single point, 2 runs (8 atoms): 9 s (128 k-points, spin-polarised) and 14 s (1,512 k-points) on 4 vCPUs (AMD EPYC).", "PBEsol single point (8 atoms, 1,512 k-points, spin-polarised): 8 s on 16 vCPUs (AMD EPYC).", "PBEsol relaxation (8 atoms, 600 k-points, 9 steps): 12 s on 16 vCPUs (AMD EPYC).", "Together these used 6.9 vCPU-minutes."]}}